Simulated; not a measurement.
{"material": "amorphous Hf₀.₅Si₀.₅O₁.₂₂N₀.₅₂ on GaN", "family": "amorphous insulators on GaN and silicon carbide", "design": {"channel": "GaN", "host": "Hf", "guest": "Si", "share": 0.5, "nitrogen": 0.3}, "what": "one periodic stack of amorphous Hf₀.₅Si₀.₅O₁.₂₂N₀.₅₂ and GaN(0001), with two interfaces", "formula": "Ga120Hf21H18N144O57Si21", "method": "Quenched from the melt with the learned potential PET-MAD, and partly relaxed in r²SCAN with the channel's inner planes held. The barriers use this stack's line-up, HSE06 edges for the channel, and dielectric-dependent PBE0 edges for the vibrating glass. The channel is two mirrored halves, whose backs are capped with hydrogen and face each other across a gap.", "check_against_measurements": {"summary": "Barriers for holes were compared with 18 photoemission values from three groups, mostly of simple oxides on GaN. A change of insulator within one group's values was 0.63 eV off, against 1.03 eV for predicting no change, but among the metal oxides alone it was hardly better than predicting no change. Barriers for electrons failed the same check (1.6 eV off, no better than no change), and oxynitrides, the interface's own dipole and the other properties are unchecked.", "properties": {"barrier for holes": {"bar": "missed, with an error in a change of 0.63 eV, where 0.5 was allowed and predicting no change gives 1.03", "least_change_taken_as_resolved": "0.65 eV"}}, "failed": {"barrier for electrons": "an error in a change of 1.63 eV, against a bar of 0.50 and 1.60 for predicting no change"}}, "known_limit": "Against 12 measured cases on GaN and SiC, ten of this method's conduction edges were within about 0.8 eV, as often high as low. MgO's was about 3 eV too low, and that of an oxide of Al and Ti 1.5 eV too high. So a change in the barrier for electrons between insulators was no better than predicting none.", "caveats": ["By our own rule, a cell is partly crystallised if its cations' strongest Bragg peak is over half a perfect crystal's. Glassy ones have 0.15 to 0.4 of it, and some lie between.", "The hybrid's gaps of these glasses can miss those of real films by about 2 eV either way. Silica's is 9.9 eV against a measured 8.9 (Afanas'ev and Stesmans, 2000), and MgO's barriers on GaN are 2.3 eV for holes and 0.1 for electrons, against a measured 1.2 and 2.8 (Supardan and colleagues, 2019)."], "against_photoemission": "This very pair wasn't compared. In the check's HfO₂ on GaN, the barrier for holes is 0.31 eV above the median of 2 series of measurements (whose values span 1.3 eV). In the check's SiO₂ on GaN, the barrier for holes is within 0.1 eV of the median of 2 series of measurements (whose values span 1.2 eV). Nitrogen moves the valence edge, and this design may miss by another amount.", "quench_ps": 13.8, "partly_crystallised": false, "strongest_bragg_peak_of_the_cations": 0.205, "barriers_ev": {"electrons": 2.097, "holes": 0.238}, "r2scan_gap_at_one_k_point_ev": 1.521, "largest_force_left_ev_angstrom": 0.061, "structure_from_learned_potential": {"lattice_angstrom": [[9.567, 5.524, 0.0], [-9.567, 5.524, 0.0], [0.0, 0.0, 46.417]], "sites_fractional": [["Ga", 0.9954, 0.4914, 0.6046], ["Ga", 0.1601, 0.8313, 0.6006], ["Ga", 0.9962, 0.9914, 0.603], ["Ga", 0.1635, 0.3219, 0.6056], ["Ga", 0.3298, 0.6632, 0.6014], ["Ga", 0.3384, 0.1582, 0.6031], ["Ga", 0.4992, 0.4969, 0.6046], ["Ga", 0.6595, 0.833, 0.6042], ["Ga", 0.488, 0.0112, 0.6049], ["Ga", 0.6659, 0.3357, 0.604], ["Ga", 0.8351, 0.6638, 0.602], ["Ga", 0.8313, 0.1621, 0.6059], ["N", 0.1616, 0.6616, 0.5915], ["N", 0.3239, 0.9899, 0.5864], ["N", 0.167, 0.1575, 0.5915], ["N", 0.3304, 0.4961, 0.5902], ["N", 0.4944, 0.8388, 0.592], ["N", 0.4977, 0.3321, 0.5903], ["N", 0.6659, 0.6668, 0.5921], ["N", 0.8294, 0.9946, 0.5905], ["N", 0.6648, 0.1661, 0.5921], ["N", 0.8341, 0.4983, 0.5888], ["N", 0.9942, 0.8284, 0.588], ["N", 0.9993, 0.3267, 0.5913], ["Ga", 0.1653, 0.6655, 0.5483], ["Ga", 0.3329, 0.9992, 0.5463], ["Ga", 0.1671, 0.1656, 0.5488], ["Ga", 0.3327, 0.4985, 0.5484], ["Ga", 0.4995, 0.8351, 0.5487], ["Ga", 0.4999, 0.3334, 0.5483], ["Ga", 0.6666, 0.6667, 0.5488], ["Ga", 0.8329, 0.9996, 0.5485], ["Ga", 0.6669, 0.1667, 0.5491], ["Ga", 0.8337, 0.4997, 0.5477], ["Ga", 0.9992, 0.8331, 0.547], ["Ga", 0.0001, 0.3323, 0.549], ["N", 0.0, 0.5, 0.5347], ["N", 0.1667, 0.8333, 0.5347], ["N", 0.0, 0.0, 0.5347], ["N", 0.1667, 0.3333, 0.5347], ["N", 0.3333, 0.6667, 0.5347], ["N", 0.3333, 0.1667, 0.5347], ["N", 0.5, 0.5, 0.5347], ["N", 0.6667, 0.8333, 0.5347], ["N", 0.5, 0.0, 0.5347], ["N", 0.6667, 0.3333, 0.5347], ["N", 0.8333, 0.6667, 0.5347], ["N", 0.8333, 0.1667, 0.5347], ["Ga", 0.0, 0.5, 0.4926], ["Ga", 0.1667, 0.8333, 0.4926], ["Ga", 0.0, 0.0, 0.4926], ["Ga", 0.1667, 0.3333, 0.4926], ["Ga", 0.3333, 0.6667, 0.4926], ["Ga", 0.3333, 0.1667, 0.4926], ["Ga", 0.5, 0.5, 0.4926], ["Ga", 0.6667, 0.8333, 0.4926], ["Ga", 0.5, 0.0, 0.4926], ["Ga", 0.6667, 0.3333, 0.4926], ["Ga", 0.8333, 0.6667, 0.4926], ["Ga", 0.8333, 0.1667, 0.4926], ["N", 0.1667, 0.6667, 0.4788], ["N", 0.3333, 1.0, 0.4788], ["N", 0.1667, 0.1667, 0.4788], ["N", 0.3333, 0.5, 0.4788], ["N", 0.5, 0.8333, 0.4788], ["N", 0.5, 0.3333, 0.4788], ["N", 0.6667, 0.6667, 0.4788], ["N", 0.8333, 1.0, 0.4788], ["N", 0.6667, 0.1667, 0.4788], ["N", 0.8333, 0.5, 0.4788], ["N", 0.0, 0.8333, 0.4788], ["N", 1.0, 0.3333, 0.4788], ["Ga", 0.1667, 0.6667, 0.4366], ["Ga", 0.3333, 1.0, 0.4366], ["Ga", 0.1667, 0.1667, 0.4366], ["Ga", 0.3333, 0.5, 0.4366], ["Ga", 0.5, 0.8333, 0.4366], ["Ga", 0.5, 0.3333, 0.4366], ["Ga", 0.6667, 0.6667, 0.4366], ["Ga", 0.8333, 1.0, 0.4366], ["Ga", 0.6667, 0.1667, 0.4366], ["Ga", 0.8333, 0.5, 0.4366], ["Ga", 0.0, 0.8333, 0.4366], ["Ga", 1.0, 0.3333, 0.4366], ["N", 0.0, 0.5, 0.4228], ["N", 0.1667, 0.8333, 0.4228], ["N", 0.0, 0.0, 0.4228], ["N", 0.1667, 0.3333, 0.4228], ["N", 0.3333, 0.6667, 0.4228], ["N", 0.3333, 0.1667, 0.4228], ["N", 0.5, 0.5, 0.4228], ["N", 0.6667, 0.8333, 0.4228], ["N", 0.5, 0.0, 0.4228], ["N", 0.6667, 0.3333, 0.4228], ["N", 0.8333, 0.6667, 0.4228], ["N", 0.8333, 0.1667, 0.4228], ["Ga", 0.0, 0.5, 0.3807], ["Ga", 0.1667, 0.8333, 0.3807], ["Ga", 0.0, 0.0, 0.3807], ["Ga", 0.1667, 0.3333, 0.3807], ["Ga", 0.3333, 0.6667, 0.3807], ["Ga", 0.3333, 0.1667, 0.3807], ["Ga", 0.5, 0.5, 0.3807], ["Ga", 0.6667, 0.8333, 0.3807], ["Ga", 0.5, 0.0, 0.3807], ["Ga", 0.6667, 0.3333, 0.3807], ["Ga", 0.8333, 0.6667, 0.3807], ["Ga", 0.8333, 0.1667, 0.3807], ["N", 0.1667, 0.6667, 0.3669], ["N", 0.3333, 1.0, 0.3669], ["N", 0.1667, 0.1667, 0.3669], ["N", 0.3333, 0.5, 0.3669], ["N", 0.5, 0.8333, 0.3669], ["N", 0.5, 0.3333, 0.3669], ["N", 0.6667, 0.6667, 0.3669], ["N", 0.8333, 1.0, 0.3669], ["N", 0.6667, 0.1667, 0.3669], ["N", 0.8333, 0.5, 0.3669], ["N", 0.0, 0.8333, 0.3669], ["N", 1.0, 0.3333, 0.3669], ["H", 0.3333, 1.0, 0.3449], ["H", 0.1667, 0.1667, 0.3449], ["H", 0.3333, 0.5, 0.3449], ["H", 0.5, 0.8333, 0.3449], ["H", 0.6667, 0.6667, 0.3449], ["H", 0.6667, 0.1667, 0.3449], ["H", 0.8333, 0.5, 0.3449], ["H", 0.0, 0.8333, 0.3449], ["H", 1.0, 0.3333, 0.3449], ["Ga", 0.998, 0.5046, 0.0006], ["Ga", 0.1643, 0.8343, 0.9992], ["Ga", 0.0067, 0.0059, 0.9991], ["Ga", 0.1673, 0.3476, 0.9956], ["Ga", 0.3375, 0.6749, 0.0016], ["Ga", 0.3383, 0.1772, 0.9995], ["Ga", 0.5027, 0.5112, 0.0031], ["Ga", 0.6682, 0.8422, 0.0011], ["Ga", 0.5013, 0.0084, 0.0006], ["Ga", 0.6697, 0.3392, 0.0019], ["Ga", 0.8336, 0.6756, 0.0016], ["Ga", 0.832, 0.1737, 0.9995], ["N", 0.1669, 0.6699, 0.0136], ["N", 0.3297, 0.006, 0.0122], ["N", 0.1719, 0.1809, 0.0107], ["N", 0.3313, 0.5049, 0.0138], ["N", 0.502, 0.8412, 0.0149], ["N", 0.5007, 0.3384, 0.0146], ["N", 0.6707, 0.6785, 0.0157], ["N", 0.8391, 0.0088, 0.0121], ["N", 0.6665, 0.1714, 0.0152], ["N", 0.836, 0.5096, 0.0146], ["N", 0.0023, 0.8389, 0.015], ["N", 0.0013, 0.3386, 0.0132], ["Ga", 0.1664, 0.667, 0.0559], ["Ga", 0.3325, 0.0005, 0.0554], ["Ga", 0.1676, 0.1694, 0.0547], ["Ga", 0.3318, 0.4997, 0.0559], ["Ga", 0.5005, 0.8342, 0.0565], ["Ga", 0.5, 0.3333, 0.0564], ["Ga", 0.6679, 0.6685, 0.057], ["Ga", 0.8345, 0.0014, 0.0553], ["Ga", 0.6669, 0.1669, 0.0565], ["Ga", 0.8341, 0.5015, 0.0564], ["Ga", 0.0006, 0.834, 0.0562], ["Ga", 0.0008, 0.3338, 0.0554], ["N", 0.0, 0.5, 0.0697], ["N", 0.1667, 0.8333, 0.0697], ["N", 0.0, 0.0, 0.0697], ["N", 0.1667, 0.3333, 0.0697], ["N", 0.3333, 0.6667, 0.0697], ["N", 0.3333, 0.1667, 0.0697], ["N", 0.5, 0.5, 0.0697], ["N", 0.6667, 0.8333, 0.0697], ["N", 0.5, 0.0, 0.0697], ["N", 0.6667, 0.3333, 0.0697], ["N", 0.8333, 0.6667, 0.0697], ["N", 0.8333, 0.1667, 0.0697], ["Ga", 0.0, 0.5, 0.1119], ["Ga", 0.1667, 0.8333, 0.1119], ["Ga", 0.0, 0.0, 0.1119], ["Ga", 0.1667, 0.3333, 0.1119], ["Ga", 0.3333, 0.6667, 0.1119], ["Ga", 0.3333, 0.1667, 0.1119], ["Ga", 0.5, 0.5, 0.1119], ["Ga", 0.6667, 0.8333, 0.1119], ["Ga", 0.5, 0.0, 0.1119], ["Ga", 0.6667, 0.3333, 0.1119], ["Ga", 0.8333, 0.6667, 0.1119], ["Ga", 0.8333, 0.1667, 0.1119], ["N", 0.1667, 0.6667, 0.1257], ["N", 0.3333, 1.0, 0.1257], ["N", 0.1667, 0.1667, 0.1257], ["N", 0.3333, 0.5, 0.1257], ["N", 0.5, 0.8333, 0.1257], ["N", 0.5, 0.3333, 0.1257], ["N", 0.6667, 0.6667, 0.1257], ["N", 0.8333, 1.0, 0.1257], ["N", 0.6667, 0.1667, 0.1257], ["N", 0.8333, 0.5, 0.1257], ["N", 0.0, 0.8333, 0.1257], ["N", 1.0, 0.3333, 0.1257], ["Ga", 0.1667, 0.6667, 0.1679], ["Ga", 0.3333, 1.0, 0.1679], ["Ga", 0.1667, 0.1667, 0.1679], ["Ga", 0.3333, 0.5, 0.1679], ["Ga", 0.5, 0.8333, 0.1679], ["Ga", 0.5, 0.3333, 0.1679], ["Ga", 0.6667, 0.6667, 0.1679], ["Ga", 0.8333, 1.0, 0.1679], ["Ga", 0.6667, 0.1667, 0.1679], ["Ga", 0.8333, 0.5, 0.1679], ["Ga", 0.0, 0.8333, 0.1679], ["Ga", 1.0, 0.3333, 0.1679], ["N", 0.0, 0.5, 0.1816], ["N", 0.1667, 0.8333, 0.1816], ["N", 0.0, 0.0, 0.1816], ["N", 0.1667, 0.3333, 0.1816], ["N", 0.3333, 0.6667, 0.1816], ["N", 0.3333, 0.1667, 0.1816], ["N", 0.5, 0.5, 0.1816], ["N", 0.6667, 0.8333, 0.1816], ["N", 0.5, 0.0, 0.1816], ["N", 0.6667, 0.3333, 0.1816], ["N", 0.8333, 0.6667, 0.1816], ["N", 0.8333, 0.1667, 0.1816], ["Ga", 0.0, 0.5, 0.2238], ["Ga", 0.1667, 0.8333, 0.2238], ["Ga", 0.0, 0.0, 0.2238], ["Ga", 0.1667, 0.3333, 0.2238], ["Ga", 0.3333, 0.6667, 0.2238], ["Ga", 0.3333, 0.1667, 0.2238], ["Ga", 0.5, 0.5, 0.2238], ["Ga", 0.6667, 0.8333, 0.2238], ["Ga", 0.5, 0.0, 0.2238], ["Ga", 0.6667, 0.3333, 0.2238], ["Ga", 0.8333, 0.6667, 0.2238], ["Ga", 0.8333, 0.1667, 0.2238], ["N", 0.1667, 0.6667, 0.2376], ["N", 0.3333, 1.0, 0.2376], ["N", 0.1667, 0.1667, 0.2376], ["N", 0.3333, 0.5, 0.2376], ["N", 0.5, 0.8333, 0.2376], ["N", 0.5, 0.3333, 0.2376], ["N", 0.6667, 0.6667, 0.2376], ["N", 0.8333, 1.0, 0.2376], ["N", 0.6667, 0.1667, 0.2376], ["N", 0.8333, 0.5, 0.2376], ["N", 0.0, 0.8333, 0.2376], ["N", 1.0, 0.3333, 0.2376], ["H", 0.3333, 1.0, 0.2596], ["H", 0.1667, 0.1667, 0.2596], ["H", 0.3333, 0.5, 0.2596], ["H", 0.5, 0.8333, 0.2596], ["H", 0.6667, 0.6667, 0.2596], ["H", 0.6667, 0.1667, 0.2596], ["H", 0.8333, 0.5, 0.2596], ["H", 0.0, 0.8333, 0.2596], ["H", 1.0, 0.3333, 0.2596], ["Hf", 0.1728, 0.5837, 0.9354], ["Hf", 0.8776, 0.5925, 0.7812], ["O", 0.5832, 0.4787, 0.8623], ["O", 0.6921, 0.3968, 0.641], ["O", 0.7892, 0.985, 0.8713], ["N", 0.1105, 0.8506, 0.6902], ["N", 0.2169, 0.4943, 0.9005], ["N", 0.7133, 0.5103, 0.809], ["O", 0.5043, 0.2017, 0.9055], ["N", 0.8589, 0.1328, 0.8212], ["Si", 0.3532, 0.1798, 0.9197], ["Si", 0.5196, 0.0849, 0.8847], ["N", 0.5943, 0.6684, 0.7834], ["O", 0.0814, 0.8047, 0.855], ["O", 0.8312, 0.1258, 0.6438], ["O", 0.9657, 0.6862, 0.7372], ["O", 0.8627, 0.4708, 0.8599], ["O", 0.3387, 0.6917, 0.9616], ["O", 0.8178, 0.5123, 0.6885], ["Si", 0.8093, 0.1843, 0.7891], ["O", 0.1505, 0.2682, 0.7305], ["Hf", 0.7394, 0.3641, 0.8281], ["O", 0.9877, 0.8176, 0.9143], ["O", 0.4449, 0.6274, 0.8508], ["O", 0.2532, 0.63, 0.7287], ["O", 0.4316, 0.9015, 0.661], ["Si", 0.3608, 0.5875, 0.7143], ["O", 0.2947, 0.4717, 0.6881], ["O", 0.265, 0.8983, 0.8124], ["Si", 0.5717, 0.5861, 0.7519], ["Hf", 0.6602, 0.683, 0.9377], ["O", 0.8959, 0.6701, 0.6422], ["O", 0.1508, 0.8774, 0.6391], ["N", 0.3743, 0.9608, 0.8673], ["O", 0.1444, 0.2075, 0.8275], ["O", 0.846, 0.7251, 0.9612], ["Hf", 0.9229, 0.06, 0.737], ["N", 0.311, 0.2911, 0.9038], ["O", 0.3476, 0.6438, 0.644], ["Si", 0.8203, 0.3436, 0.9482], ["N", 0.4993, 0.8614, 0.7433], ["O", 0.6327, 0.0851, 0.7907], ["N", 0.4857, 0.7277, 0.695], ["O", 0.9671, 0.4791, 0.6438], ["Si", 0.0977, 0.8499, 0.7276], ["N", 0.817, 0.3261, 0.9117], ["N", 0.6883, 0.3665, 0.9615], ["Hf", 0.1337, 0.2892, 0.9158], ["N", 0.6151, 0.2095, 0.8575], ["O", 0.8916, 0.7735, 0.783], ["N", 0.2006, 0.3279, 0.6451], ["Si", 0.3341, 0.4861, 0.6529], ["N", 0.3428, 0.7284, 0.7859], ["O", 0.1951, 0.4365, 0.7782], ["O", 0.3854, 0.1927, 0.8205], ["O", 0.0387, 0.6494, 0.8061], ["Si", 0.3212, 0.7671, 0.751], ["Hf", 0.4306, 0.7869, 0.8734], ["Hf", 0.2765, 0.5597, 0.8136], ["O", 0.8127, 0.2036, 0.9612], ["O", 0.4928, 0.9999, 0.9619], ["Hf", 0.4411, 0.0479, 0.8275], ["O", 0.8502, 0.7935, 0.6827], ["O", 0.408, 0.243, 0.9534], ["O", 0.8966, 0.2005, 0.7601], ["Hf", 0.8192, 0.1317, 0.9006], ["O", 0.6565, 0.7151, 0.7276], ["N", 0.6137, 0.4842, 0.9162], ["Si", 0.2523, 0.3631, 0.757], ["Si", 0.8417, 0.5021, 0.6545], ["N", 0.5367, 0.5257, 0.9642], ["O", 0.2356, 0.852, 0.7427], ["O", 0.1641, 0.387, 0.9554], ["O", 0.4219, 0.1074, 0.6336], ["N", 0.7697, 0.9319, 0.7675], ["Si", 0.1524, 0.7584, 0.8299], ["Hf", 0.8261, 0.9823, 0.6682], ["O", 0.0827, 0.4087, 0.83], ["Si", 0.2963, 0.2656, 0.8111], ["Hf", 0.449, 0.5019, 0.8901], ["Hf", 0.3064, 0.987, 0.668], ["O", 0.3049, 0.1525, 0.6843], ["O", 0.6493, 0.8376, 0.9605], ["Hf", 0.5643, 0.8688, 0.7852], ["O", 0.3166, 0.7799, 0.9113], ["N", 0.5287, 0.7014, 0.9075], ["Hf", 0.0624, 0.4863, 0.8723], ["O", 0.9664, 0.9427, 0.6425], ["O", 0.0515, 0.9894, 0.9618], ["Si", 0.608, 0.8421, 0.7206], ["N", 0.2266, 0.6706, 0.8478], ["O", 0.1165, 0.7868, 0.9603], ["N", 0.7494, 0.981, 0.7081], ["N", 0.5865, 0.9951, 0.9013], ["Si", 0.477, 0.7845, 0.662], ["O", 0.3843, 0.4367, 0.8167], ["O", 0.4859, 0.5128, 0.6441], ["Si", 0.0209, 0.2408, 0.8386], ["Hf", 0.5953, 0.5919, 0.8267], ["Si", 0.772, 0.8117, 0.7889], ["Hf", 0.1597, 0.8331, 0.8943], ["Si", 0.5647, 0.402, 0.9496], ["O", 0.6279, 0.836, 0.6454], ["Hf", 0.8012, 0.6447, 0.7128], ["O", 0.5686, 0.9219, 0.8356], ["O", 0.0403, 0.954, 0.7372], ["O", 0.0012, 0.0997, 0.6912], ["Si", 0.996, 0.8265, 0.6617], ["Si", 0.7441, 0.969, 0.8387], ["O", 0.9516, 0.1193, 0.9247], ["Hf", 0.6951, 0.3873, 0.8902], ["O", 0.061, 0.6184, 0.9036], ["O", 0.8339, 0.3458, 0.7935], ["N", 0.9992, 0.2625, 0.8745], ["O", 0.6782, 0.5228, 0.7468], ["Hf", 0.4988, 0.8625, 0.9379], ["N", 0.7357, 0.8231, 0.8241], ["O", 0.2507, 0.0178, 0.9165], ["N", 0.4044, 0.4971, 0.7391], ["Hf", 0.1927, 0.2422, 0.6874], ["O", 0.282, 0.2557, 0.7759], ["O", 0.9759, 0.4817, 0.9591], ["Si", 0.0074, 0.8375, 0.9485]]}, "structure_after_r2scan": {"lattice_angstrom": [[9.567, 5.524, 0.0], [-9.567, 5.524, 0.0], [0.0, 0.0, 46.417]], "sites_fractional": [["Ga", 0.9968, 0.4895, 0.6047], ["Ga", 0.162, 0.8302, 0.6012], ["Ga", 0.9977, 0.9892, 0.6033], ["Ga", 0.1648, 0.3201, 0.6061], ["Ga", 0.3314, 0.6616, 0.6022], ["Ga", 0.3399, 0.1557, 0.6039], ["Ga", 0.5006, 0.4951, 0.6049], ["Ga", 0.6615, 0.8316, 0.6047], ["Ga", 0.4895, 0.0095, 0.6054], ["Ga", 0.667, 0.3338, 0.6045], ["Ga", 0.8369, 0.662, 0.6025], ["Ga", 0.833, 0.1604, 0.6066], ["N", 0.1635, 0.6604, 0.5917], ["N", 0.3254, 0.9886, 0.5865], ["N", 0.1683, 0.1555, 0.5917], ["N", 0.3322, 0.4953, 0.5903], ["N", 0.4958, 0.837, 0.5923], ["N", 0.4988, 0.33, 0.5906], ["N", 0.6674, 0.6653, 0.5922], ["N", 0.8311, 0.9928, 0.5907], ["N", 0.6665, 0.1647, 0.5923], ["N", 0.8353, 0.4968, 0.5889], ["N", 0.9958, 0.8264, 0.5882], ["N", 0.0005, 0.3249, 0.5914], ["Ga", 0.1656, 0.6655, 0.5486], ["Ga", 0.3329, 0.9992, 0.5465], ["Ga", 0.1673, 0.1653, 0.5491], ["Ga", 0.3328, 0.4984, 0.5486], ["Ga", 0.4996, 0.8351, 0.5491], ["Ga", 0.5, 0.3331, 0.5486], ["Ga", 0.6669, 0.6666, 0.549], ["Ga", 0.8332, 0.9995, 0.5488], ["Ga", 0.6671, 0.1666, 0.5494], ["Ga", 0.8338, 0.4996, 0.5479], ["Ga", 0.9994, 0.8329, 0.5472], ["Ga", 0.0001, 0.3319, 0.5493], ["N", 0.0, 0.5, 0.5347], ["N", 0.1667, 0.8333, 0.5347], ["N", 0.0, 0.0, 0.5347], ["N", 0.1667, 0.3333, 0.5347], ["N", 0.3333, 0.6667, 0.5347], ["N", 0.3333, 0.1667, 0.5347], ["N", 0.5, 0.5, 0.5347], ["N", 0.6667, 0.8333, 0.5347], ["N", 0.5, 0.0, 0.5347], ["N", 0.6667, 0.3333, 0.5347], ["N", 0.8333, 0.6667, 0.5347], ["N", 0.8333, 0.1667, 0.5347], ["Ga", 0.0, 0.5, 0.4926], ["Ga", 0.1667, 0.8333, 0.4926], ["Ga", 0.0, 0.0, 0.4926], ["Ga", 0.1667, 0.3333, 0.4926], ["Ga", 0.3333, 0.6667, 0.4926], ["Ga", 0.3333, 0.1667, 0.4926], ["Ga", 0.5, 0.5, 0.4926], ["Ga", 0.6667, 0.8333, 0.4926], ["Ga", 0.5, 0.0, 0.4926], ["Ga", 0.6667, 0.3333, 0.4926], ["Ga", 0.8333, 0.6667, 0.4926], ["Ga", 0.8333, 0.1667, 0.4926], ["N", 0.1667, 0.6667, 0.4788], ["N", 0.3333, 1.0, 0.4788], ["N", 0.1667, 0.1667, 0.4788], ["N", 0.3333, 0.5, 0.4788], ["N", 0.5, 0.8333, 0.4788], ["N", 0.5, 0.3333, 0.4788], ["N", 0.6667, 0.6667, 0.4788], ["N", 0.8333, 1.0, 0.4788], ["N", 0.6667, 0.1667, 0.4788], ["N", 0.8333, 0.5, 0.4788], ["N", 0.0, 0.8333, 0.4788], ["N", 1.0, 0.3333, 0.4788], ["Ga", 0.1667, 0.6667, 0.4366], ["Ga", 0.3333, 1.0, 0.4366], ["Ga", 0.1667, 0.1667, 0.4366], ["Ga", 0.3333, 0.5, 0.4366], ["Ga", 0.5, 0.8333, 0.4366], ["Ga", 0.5, 0.3333, 0.4366], ["Ga", 0.6667, 0.6667, 0.4366], ["Ga", 0.8333, 1.0, 0.4366], ["Ga", 0.6667, 0.1667, 0.4366], ["Ga", 0.8333, 0.5, 0.4366], ["Ga", 0.0, 0.8333, 0.4366], ["Ga", 1.0, 0.3333, 0.4366], ["N", 0.0, 0.5, 0.4228], ["N", 0.1667, 0.8333, 0.4228], ["N", 0.0, 0.0, 0.4228], ["N", 0.1667, 0.3333, 0.4228], ["N", 0.3333, 0.6667, 0.4228], ["N", 0.3333, 0.1667, 0.4228], ["N", 0.5, 0.5, 0.4228], ["N", 0.6667, 0.8333, 0.4228], ["N", 0.5, 0.0, 0.4228], ["N", 0.6667, 0.3333, 0.4228], ["N", 0.8333, 0.6667, 0.4228], ["N", 0.8333, 0.1667, 0.4228], ["Ga", 0.0, 0.5, 0.3807], ["Ga", 0.1667, 0.8333, 0.3807], ["Ga", 0.0, 0.0, 0.3807], ["Ga", 0.1667, 0.3333, 0.3807], ["Ga", 0.3333, 0.6667, 0.3807], ["Ga", 0.3333, 0.1667, 0.3807], ["Ga", 0.5, 0.5, 0.3807], ["Ga", 0.6667, 0.8333, 0.3807], ["Ga", 0.5, 0.0, 0.3807], ["Ga", 0.6667, 0.3333, 0.3807], ["Ga", 0.8333, 0.6667, 0.3807], ["Ga", 0.8333, 0.1667, 0.3807], ["N", 0.1667, 0.6667, 0.3669], ["N", 0.3333, 1.0, 0.3669], ["N", 0.1667, 0.1667, 0.3669], ["N", 0.3333, 0.5, 0.3669], ["N", 0.5, 0.8333, 0.3669], ["N", 0.5, 0.3333, 0.3669], ["N", 0.6667, 0.6667, 0.3669], ["N", 0.8333, 1.0, 0.3669], ["N", 0.6667, 0.1667, 0.3669], ["N", 0.8333, 0.5, 0.3669], ["N", 0.0, 0.8333, 0.3669], ["N", 1.0, 0.3333, 0.3669], ["H", 0.3333, 1.0, 0.3449], ["H", 0.1667, 0.1667, 0.3449], ["H", 0.3333, 0.5, 0.3449], ["H", 0.5, 0.8333, 0.3449], ["H", 0.6667, 0.6667, 0.3449], ["H", 0.6667, 0.1667, 0.3449], ["H", 0.8333, 0.5, 0.3449], ["H", 0.0, 0.8333, 0.3449], ["H", 1.0, 0.3333, 0.3449], ["Ga", 0.9985, 0.5031, 0.0004], ["Ga", 0.1647, 0.8328, 0.9994], ["Ga", 0.0074, 0.0043, 0.9992], ["Ga", 0.1673, 0.3449, 0.9958], ["Ga", 0.3376, 0.6732, 0.0017], ["Ga", 0.3394, 0.1756, 0.9989], ["Ga", 0.5029, 0.509, 0.0028], ["Ga", 0.6683, 0.8393, 0.0009], ["Ga", 0.5022, 0.0066, 0.0007], ["Ga", 0.6703, 0.3375, 0.002], ["Ga", 0.8344, 0.6744, 0.0015], ["Ga", 0.833, 0.1726, 1.0], ["N", 0.1671, 0.6684, 0.0138], ["N", 0.3306, 0.0046, 0.0123], ["N", 0.1727, 0.1788, 0.011], ["N", 0.3319, 0.5034, 0.0139], ["N", 0.5029, 0.8394, 0.0149], ["N", 0.5013, 0.3367, 0.0146], ["N", 0.6712, 0.6766, 0.0157], ["N", 0.8392, 0.0068, 0.0122], ["N", 0.6669, 0.1699, 0.0154], ["N", 0.837, 0.5087, 0.0146], ["N", 0.003, 0.8379, 0.0152], ["N", 0.0024, 0.338, 0.0135], ["Ga", 0.1662, 0.6667, 0.0558], ["Ga", 0.3326, 0.0006, 0.0552], ["Ga", 0.1679, 0.1693, 0.0545], ["Ga", 0.3318, 0.4995, 0.0557], ["Ga", 0.5006, 0.8341, 0.0563], ["Ga", 0.4999, 0.333, 0.0563], ["Ga", 0.6679, 0.6684, 0.0568], ["Ga", 0.8344, 0.001, 0.0551], ["Ga", 0.6667, 0.1667, 0.0565], ["Ga", 0.8344, 0.5016, 0.0563], ["Ga", 0.0004, 0.8338, 0.0562], ["Ga", 0.001, 0.3339, 0.0554], ["N", 0.0, 0.5, 0.0697], ["N", 0.1667, 0.8333, 0.0697], ["N", 0.0, 0.0, 0.0697], ["N", 0.1667, 0.3333, 0.0697], ["N", 0.3333, 0.6667, 0.0697], ["N", 0.3333, 0.1667, 0.0697], ["N", 0.5, 0.5, 0.0697], ["N", 0.6667, 0.8333, 0.0697], ["N", 0.5, 0.0, 0.0697], ["N", 0.6667, 0.3333, 0.0697], ["N", 0.8333, 0.6667, 0.0697], ["N", 0.8333, 0.1667, 0.0697], ["Ga", 0.0, 0.5, 0.1119], ["Ga", 0.1667, 0.8333, 0.1119], ["Ga", 0.0, 0.0, 0.1119], ["Ga", 0.1667, 0.3333, 0.1119], ["Ga", 0.3333, 0.6667, 0.1119], ["Ga", 0.3333, 0.1667, 0.1119], ["Ga", 0.5, 0.5, 0.1119], ["Ga", 0.6667, 0.8333, 0.1119], ["Ga", 0.5, 0.0, 0.1119], ["Ga", 0.6667, 0.3333, 0.1119], ["Ga", 0.8333, 0.6667, 0.1119], ["Ga", 0.8333, 0.1667, 0.1119], ["N", 0.1667, 0.6667, 0.1257], ["N", 0.3333, 1.0, 0.1257], ["N", 0.1667, 0.1667, 0.1257], ["N", 0.3333, 0.5, 0.1257], ["N", 0.5, 0.8333, 0.1257], ["N", 0.5, 0.3333, 0.1257], ["N", 0.6667, 0.6667, 0.1257], ["N", 0.8333, 1.0, 0.1257], ["N", 0.6667, 0.1667, 0.1257], ["N", 0.8333, 0.5, 0.1257], ["N", 0.0, 0.8333, 0.1257], ["N", 1.0, 0.3333, 0.1257], ["Ga", 0.1667, 0.6667, 0.1679], ["Ga", 0.3333, 1.0, 0.1679], ["Ga", 0.1667, 0.1667, 0.1679], ["Ga", 0.3333, 0.5, 0.1679], ["Ga", 0.5, 0.8333, 0.1679], ["Ga", 0.5, 0.3333, 0.1679], ["Ga", 0.6667, 0.6667, 0.1679], ["Ga", 0.8333, 1.0, 0.1679], ["Ga", 0.6667, 0.1667, 0.1679], ["Ga", 0.8333, 0.5, 0.1679], ["Ga", 0.0, 0.8333, 0.1679], ["Ga", 1.0, 0.3333, 0.1679], ["N", 0.0, 0.5, 0.1816], ["N", 0.1667, 0.8333, 0.1816], ["N", 0.0, 0.0, 0.1816], ["N", 0.1667, 0.3333, 0.1816], ["N", 0.3333, 0.6667, 0.1816], ["N", 0.3333, 0.1667, 0.1816], ["N", 0.5, 0.5, 0.1816], ["N", 0.6667, 0.8333, 0.1816], ["N", 0.5, 0.0, 0.1816], ["N", 0.6667, 0.3333, 0.1816], ["N", 0.8333, 0.6667, 0.1816], ["N", 0.8333, 0.1667, 0.1816], ["Ga", 0.0, 0.5, 0.2238], ["Ga", 0.1667, 0.8333, 0.2238], ["Ga", 0.0, 0.0, 0.2238], ["Ga", 0.1667, 0.3333, 0.2238], ["Ga", 0.3333, 0.6667, 0.2238], ["Ga", 0.3333, 0.1667, 0.2238], ["Ga", 0.5, 0.5, 0.2238], ["Ga", 0.6667, 0.8333, 0.2238], ["Ga", 0.5, 0.0, 0.2238], ["Ga", 0.6667, 0.3333, 0.2238], ["Ga", 0.8333, 0.6667, 0.2238], ["Ga", 0.8333, 0.1667, 0.2238], ["N", 0.1667, 0.6667, 0.2376], ["N", 0.3333, 1.0, 0.2376], ["N", 0.1667, 0.1667, 0.2376], ["N", 0.3333, 0.5, 0.2376], ["N", 0.5, 0.8333, 0.2376], ["N", 0.5, 0.3333, 0.2376], ["N", 0.6667, 0.6667, 0.2376], ["N", 0.8333, 1.0, 0.2376], ["N", 0.6667, 0.1667, 0.2376], ["N", 0.8333, 0.5, 0.2376], ["N", 0.0, 0.8333, 0.2376], ["N", 1.0, 0.3333, 0.2376], ["H", 0.3333, 1.0, 0.2596], ["H", 0.1667, 0.1667, 0.2596], ["H", 0.3333, 0.5, 0.2596], ["H", 0.5, 0.8333, 0.2596], ["H", 0.6667, 0.6667, 0.2596], ["H", 0.6667, 0.1667, 0.2596], ["H", 0.8333, 0.5, 0.2596], ["H", 0.0, 0.8333, 0.2596], ["H", 1.0, 0.3333, 0.2596], ["Hf", 0.1752, 0.5752, 0.9354], ["Hf", 0.879, 0.5747, 0.7817], ["O", 0.5851, 0.4728, 0.8631], ["O", 0.6952, 0.3944, 0.6414], ["O", 0.7901, 0.9785, 0.8714], ["N", 0.1158, 0.8417, 0.6906], ["N", 0.219, 0.4845, 0.901], ["N", 0.7153, 0.4895, 0.8103], ["O", 0.5052, 0.1943, 0.9058], ["N", 0.8619, 0.1308, 0.8217], ["Si", 0.3541, 0.1706, 0.9202], ["Si", 0.5189, 0.0766, 0.8849], ["N", 0.6032, 0.6565, 0.7836], ["O", 0.0764, 0.7886, 0.8556], ["O", 0.8335, 0.1226, 0.6443], ["O", 0.9757, 0.6789, 0.7382], ["O", 0.8643, 0.4542, 0.8598], ["O", 0.3376, 0.6862, 0.9621], ["O", 0.8261, 0.5089, 0.6889], ["Si", 0.8199, 0.1788, 0.7879], ["O", 0.1615, 0.2614, 0.7308], ["Hf", 0.748, 0.3431, 0.8276], ["O", 0.9896, 0.8135, 0.9143], ["O", 0.4466, 0.6198, 0.8505], ["O", 0.2618, 0.6207, 0.7298], ["O", 0.437, 0.8961, 0.6622], ["Si", 0.3695, 0.5802, 0.715], ["O", 0.3004, 0.4655, 0.6886], ["O", 0.26, 0.8865, 0.8132], ["Si", 0.5812, 0.5764, 0.7519], ["Hf", 0.6619, 0.6771, 0.937], ["O", 0.8997, 0.666, 0.6423], ["O", 0.1555, 0.8738, 0.6397], ["N", 0.3712, 0.9526, 0.8682], ["O", 0.1457, 0.1971, 0.8278], ["O", 0.8476, 0.724, 0.9616], ["Hf", 0.9304, 0.0485, 0.7373], ["N", 0.3114, 0.2821, 0.9046], ["O", 0.351, 0.6398, 0.6446], ["Si", 0.8215, 0.3399, 0.9482], ["N", 0.5093, 0.8491, 0.7443], ["O", 0.6456, 0.0775, 0.7894], ["N", 0.4929, 0.7199, 0.6954], ["O", 0.9694, 0.474, 0.6438], ["Si", 0.107, 0.8408, 0.7284], ["N", 0.8172, 0.3208, 0.9119], ["N", 0.6897, 0.3628, 0.9619], ["Hf", 0.1329, 0.279, 0.9157], ["N", 0.6151, 0.199, 0.8579], ["O", 0.897, 0.7574, 0.7858], ["N", 0.2025, 0.3246, 0.6454], ["Si", 0.3369, 0.4816, 0.6535], ["N", 0.3535, 0.7247, 0.7872], ["O", 0.2056, 0.4297, 0.7788], ["O", 0.3831, 0.1799, 0.8218], ["O", 0.0403, 0.631, 0.807], ["Si", 0.332, 0.7591, 0.7519], ["Hf", 0.4342, 0.7789, 0.8734], ["Hf", 0.2826, 0.553, 0.8144], ["O", 0.8145, 0.2019, 0.9621], ["O", 0.4945, 0.994, 0.9622], ["Hf", 0.4347, 0.0334, 0.8281], ["O", 0.8581, 0.7904, 0.6832], ["O", 0.4092, 0.236, 0.954], ["O", 0.9125, 0.1927, 0.7601], ["Hf", 0.8186, 0.1266, 0.9003], ["O", 0.6648, 0.7057, 0.7276], ["N", 0.6137, 0.477, 0.9163], ["Si", 0.2617, 0.3559, 0.7574], ["Si", 0.8454, 0.4984, 0.6549], ["N", 0.538, 0.5207, 0.9641], ["O", 0.2469, 0.8446, 0.7427], ["O", 0.1641, 0.3788, 0.9558], ["O", 0.424, 0.102, 0.6341], ["N", 0.7822, 0.9212, 0.767], ["Si", 0.15, 0.7452, 0.8304], ["Hf", 0.8322, 0.9787, 0.6685], ["O", 0.089, 0.4014, 0.8304], ["Si", 0.2981, 0.2553, 0.8117], ["Hf", 0.4475, 0.4935, 0.8901], ["Hf", 0.3109, 0.9805, 0.6689], ["O", 0.3083, 0.1456, 0.6846], ["O", 0.6466, 0.8274, 0.9606], ["Hf", 0.5739, 0.8592, 0.7866], ["O", 0.3179, 0.7706, 0.9115], ["N", 0.5285, 0.6937, 0.9073], ["Hf", 0.066, 0.4795, 0.8723], ["O", 0.9701, 0.9373, 0.6425], ["O", 0.0528, 0.9874, 0.962], ["Si", 0.6171, 0.8331, 0.721], ["N", 0.2301, 0.6635, 0.8484], ["O", 0.1163, 0.7843, 0.9609], ["N", 0.7568, 0.9727, 0.7083], ["N", 0.586, 0.9873, 0.9016], ["Si", 0.4822, 0.7789, 0.6629], ["O", 0.3885, 0.4255, 0.8179], ["O", 0.4883, 0.5079, 0.6443], ["Si", 0.0251, 0.234, 0.8389], ["Hf", 0.5997, 0.5776, 0.8267], ["Si", 0.7811, 0.8022, 0.7891], ["Hf", 0.1614, 0.8245, 0.8944], ["Si", 0.5655, 0.3963, 0.9496], ["O", 0.6321, 0.8318, 0.6457], ["Hf", 0.8137, 0.6426, 0.7136], ["O", 0.5701, 0.9179, 0.8356], ["O", 0.0492, 0.9442, 0.738], ["O", 0.0079, 0.0935, 0.691], ["Si", 0.0015, 0.8222, 0.6621], ["Si", 0.7468, 0.9645, 0.8387], ["O", 0.9467, 0.1134, 0.9254], ["Hf", 0.6941, 0.3798, 0.8896], ["O", 0.0632, 0.6102, 0.904], ["O", 0.8439, 0.3409, 0.7911], ["N", 0.0025, 0.2553, 0.8749], ["O", 0.6904, 0.5157, 0.7471], ["Hf", 0.4985, 0.8567, 0.938], ["N", 0.7333, 0.8187, 0.8232], ["O", 0.2528, 0.008, 0.918], ["N", 0.4137, 0.4881, 0.7393], ["Hf", 0.198, 0.2367, 0.688], ["O", 0.2883, 0.2468, 0.7764], ["O", 0.9776, 0.4782, 0.9594], ["Si", 0.0091, 0.8355, 0.9485]]}, "definitions": "The barrier for holes is the channel's valence edge less the insulator's, and that for electrons is the insulator's conduction edge less the channel's. By our own rule, the glass's valence edge passes over one filled level for every 20 anions, which in oxides usually puts it 0.2 to 0.7 eV under the highest, and with nitrogen can put it further. Its conduction edge passes over up to as many empty levels that are spread over fewer than ten atoms.", "run_times": ["r²SCAN and HSE06 on the channel's crystal (4 atoms): 11 s on 16 vCPUs (Intel Xeon).", "melt, quench and vibrations of the glass with PET-MAD, 6 runs (115 atoms): 854 to 1,051 s each on 4 vCPUs (Intel Xeon).", "r²SCAN relaxation of the glass in the DFT code, 6 runs (115 atoms): 236 to 653 s each on 16 vCPUs (AMD EPYC, Intel Xeon).", "levels of the glass in the DFT code, once with HSE06 and twice with dielectric-dependent PBE0, 6 runs (115 atoms): 371 to 862 s each on 16 vCPUs (AMD EPYC, Intel Xeon).", "melt and quench of the insulator on the channel with PET-MAD, 10 runs (291 atoms): 964 to 4,633 s each on 16 vCPUs (AMD EPYC, Intel Xeon).", "r²SCAN relaxation of the stack in the DFT code, 10 runs (381 atoms): 353 to 936 s each on 16 vCPUs (AMD EPYC, Intel Xeon)."]}